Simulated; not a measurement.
{"formula": "Na2ScSbS4", "space_group": "Imma", "property": "spin–orbit splittings at the band edges", "method": {"name": "r²SCAN with spin–orbit coupling", "program": "dft", "known_error": "In our tests on 11 semiconductors with no atom heavier than tellurium, r²SCAN's split-off energies were typically 5% under the measured ones (in Carrier and Wei, arXiv:cond-mat/0403409), while its gaps are usually too narrow, and its spin splittings have had only one test against measurement (Sakano et al., arXiv:1205.3005)."}, "notes": ["The bands, and so the gap, were made self-consistent with spin–orbit coupling, with no atom moved.", "The crystal has an inversion, which with time reversal keeps every level twofold, so no band's spins are split.", "Coordinates of k are in the reciprocal axes of the conventional cell.", "The remaining notes are on the crystal's structure and ground state.", "The gap in r²SCAN is typically 20 to 30% too narrow, by our tests."], "structure": {"cell": {"a": 7.754, "b": 7.909, "c": 11.111}, "sites": [["Na", "4a", 0, 0, 0], ["Na", "4c", 0.25, 0.25, 0.25], ["Sc", "4d", 0.25, 0.25, 0.75], ["Sb", "4b", 0, 0, 0.5], ["S", "8h", 0, 0.0246, 0.7449], ["S", "8i", 0.2437, 0.25, 0.5146]], "relaxed_in": "r²SCAN", "starting_structure": "a calculated one from the Alexandria database"}, "values": {"r²SCAN_gap_without_the_coupling_eV": 1.59, "r²SCAN_gap_with_the_coupling_eV": 1.56, "valence_top_at": "zone-boundary point k = (0, 0, 1)", "conduction_bottom_at": "zone-boundary point k = (0.5, 0, 0.5)", "valence_spin_splitting_meV": 0, "valence_spin_splitting_coefficient_α_eV_Å": 0, "conduction_spin_splitting_meV": 0, "conduction_spin_splitting_coefficient_α_eV_Å": 0}, "ground_state": {"method": "r²SCAN", "program": "dft", "energy_above_hull_meV_per_atom": 38, "magnetic_order": "none"}, "notes_on_the_results": {"notes": ["Without the coupling, the conduction edge at Γ has three levels within 231 meV. With it, the second pair of levels there lies 95 meV higher than the first, and the third 231 meV higher. The closest fit to one threefold level has a split-off energy of 116 meV, with the reverse of the coupling's sign in p orbitals. That doesn't count as a value, since the fit misses one of the levels by 37 meV.", "Without the coupling, the valence edge isn't a threefold level that lies clear of the other bands, so it gets no split-off energy."]}, "run_times": {"this_property": ["r²SCAN+SOC single point with band energies (16 atoms, 3×3×3 k-mesh, with a search for the band edges over many further k-points): 15 s on 16 vCPUs (Intel Xeon)."]}}